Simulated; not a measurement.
{"material": "amorphous Sr₀.₇Dy₀.₃O₁.₁₅ on 4H-SiC", "family": "amorphous insulators on GaN and silicon carbide", "design": {"channel": "4H-SiC", "host": "Sr", "guest": "Dy", "share": 0.3, "nitrogen": 0}, "what": "one periodic stack of amorphous Sr₀.₇Dy₀.₃O₁.₁₅ and 4H-SiC(0001), with two interfaces", "formula": "Dy12Sr28C120H24O58Si120", "method": "Quenched from the melt with the learned potential PET-MAD, and partly relaxed in r²SCAN (our DFT code) with the channel's inner planes held. The barriers use this stack's line-up, HSE06 edges for the channel, and dielectric-dependent PBE0 edges for the vibrating glass. The channel is two mirrored halves, whose backs are capped with hydrogen and face each other across a gap.", "check_against_measurements": {"summary": "Barriers for holes were compared with 18 photoemission values from three groups, mostly of simple oxides on GaN. A change of insulator within one group's values was 0.63 eV off, against 1.03 eV for predicting no change, but among the metal oxides alone it was hardly better than predicting no change. Barriers for electrons failed the same check (1.6 eV off, no better than no change), and oxynitrides, the interface's own dipole and the other properties are unchecked.", "properties": {"barrier for holes": {"bar": "missed, with an error in a change of 0.63 eV, where 0.5 was allowed and predicting no change gives 1.03", "least_change_taken_as_resolved": "0.65 eV"}}, "failed": {"barrier for electrons": "an error in a change of 1.63 eV, against a bar of 0.50 and 1.60 for predicting no change"}}, "known_limit": "Against 12 measured cases on GaN and SiC, ten of this method's conduction edges were within about 0.8 eV, as often high as low. MgO's was about 3 eV too low, and that of an oxide of Al and Ti 1.5 eV too high. So a change in the barrier for electrons between insulators was no better than predicting none. Where our DFT code holds a lanthanide's 4f shell in the core, it uses pslibrary's PAW files with an added f projector. That projector was set by agreement with VASP, so a repeat in VASP isn't wholly independent.", "caveats": ["The learned potential treated Dy as Y. DFT has Dy with its 4f shell in the core, so the edges leave out any 4f levels.", "By our own rule, a cell is partly crystallised if its cations' strongest Bragg peak is over half a perfect crystal's. Glassy ones have 0.15 to 0.4 of it, and some lie between.", "The hybrid's gaps of these glasses can miss those of real films by about 2 eV either way. Silica's is 9.9 eV against a measured 8.9 (Afanas'ev and Stesmans, 2000), and MgO's barriers on GaN are 2.3 eV for holes and 0.1 for electrons, against a measured 1.2 and 2.8 (Supardan and colleagues, 2019)."], "quench_ps": 13.8, "partly_crystallised": false, "strongest_bragg_peak_of_the_cations": 0.308, "barriers_ev": {"electrons": -1.148, "holes": 2.466}, "r2scan_gap_at_one_k_point_ev": 1.242, "largest_force_left_ev_angstrom": 0.046, "structure_from_learned_potential": {"lattice_angstrom": [[9.228, 5.328, 0.0], [-9.228, 5.328, 0.0], [0.0, 0.0, 48.743]], "sites_fractional": [["Si", 0.997, 0.4968, 0.5651], ["Si", 0.1664, 0.8291, 0.5648], ["Si", 0.9993, 0.9979, 0.563], ["Si", 0.1617, 0.3303, 0.5646], ["Si", 0.34, 0.6709, 0.5652], ["Si", 0.3313, 0.1684, 0.5626], ["Si", 0.5025, 0.5031, 0.5624], ["Si", 0.6708, 0.8344, 0.56], ["Si", 0.4987, 0.0064, 0.5634], ["Si", 0.6611, 0.3389, 0.5632], ["Si", 0.8343, 0.6663, 0.5531], ["Si", 0.8277, 0.1628, 0.5633], ["C", 0.1672, 0.6637, 0.5514], ["C", 0.3296, 0.9982, 0.5502], ["C", 0.1636, 0.1659, 0.5497], ["C", 0.3319, 0.5005, 0.551], ["C", 0.5019, 0.8374, 0.55], ["C", 0.497, 0.3347, 0.5487], ["C", 0.6676, 0.6667, 0.5472], ["C", 0.8355, 0.0019, 0.5487], ["C", 0.6652, 0.1708, 0.5501], ["C", 0.834, 0.4989, 0.549], ["C", 0.0028, 0.8333, 0.5493], ["C", 0.9959, 0.3314, 0.5507], ["Si", 0.1674, 0.6659, 0.5119], ["Si", 0.3328, 0.9994, 0.5113], ["Si", 0.1661, 0.1673, 0.5111], ["Si", 0.3321, 0.4996, 0.5117], ["Si", 0.4995, 0.8342, 0.5111], ["Si", 0.4988, 0.3329, 0.5107], ["Si", 0.6658, 0.6662, 0.509], ["Si", 0.8343, 0.0016, 0.5105], ["Si", 0.666, 0.1671, 0.5112], ["Si", 0.8336, 0.4985, 0.5099], ["Si", 0.002, 0.8346, 0.5099], ["Si", 0.9996, 0.3331, 0.5116], ["C", 0.1667, 0.5, 0.4978], ["C", 0.3333, 0.8333, 0.4978], ["C", 0.1667, 1.0, 0.4978], ["C", 0.3333, 0.3333, 0.4978], ["C", 0.5, 0.6667, 0.4978], ["C", 0.5, 0.1667, 0.4978], ["C", 0.6667, 0.5, 0.4978], ["C", 0.8333, 0.8333, 0.4978], ["C", 0.6667, 1.0, 0.4978], ["C", 0.8333, 0.3333, 0.4978], ["C", 0.0, 0.6667, 0.4978], ["C", 0.0, 0.1667, 0.4978], ["Si", 0.1667, 0.5, 0.4589], ["Si", 0.3333, 0.8333, 0.4589], ["Si", 0.1667, 1.0, 0.4589], ["Si", 0.3333, 0.3333, 0.4589], ["Si", 0.5, 0.6667, 0.4589], ["Si", 0.5, 0.1667, 0.4589], ["Si", 0.6667, 0.5, 0.4589], ["Si", 0.8333, 0.8333, 0.4589], ["Si", 0.6667, 1.0, 0.4589], ["Si", 0.8333, 0.3333, 0.4589], ["Si", 0.0, 0.6667, 0.4589], ["Si", 0.0, 0.1667, 0.4589], ["C", 0.1667, 0.6667, 0.446], ["C", 0.3333, 0.0, 0.446], ["C", 0.1667, 0.1667, 0.446], ["C", 0.3333, 0.5, 0.446], ["C", 0.5, 0.8333, 0.446], ["C", 0.5, 0.3333, 0.446], ["C", 0.6667, 0.6667, 0.446], ["C", 0.8333, 0.0, 0.446], ["C", 0.6667, 0.1667, 0.446], ["C", 0.8333, 0.5, 0.446], ["C", 0.0, 0.8333, 0.446], ["C", 0.0, 0.3333, 0.446], ["Si", 0.1667, 0.6667, 0.4072], ["Si", 0.3333, 0.0, 0.4072], ["Si", 0.1667, 0.1667, 0.4072], ["Si", 0.3333, 0.5, 0.4072], ["Si", 0.5, 0.8333, 0.4072], ["Si", 0.5, 0.3333, 0.4072], ["Si", 0.6667, 0.6667, 0.4072], ["Si", 0.8333, 0.0, 0.4072], ["Si", 0.6667, 0.1667, 0.4072], ["Si", 0.8333, 0.5, 0.4072], ["Si", 0.0, 0.8333, 0.4072], ["Si", 0.0, 0.3333, 0.4072], ["C", 1.0, 0.5, 0.3945], ["C", 0.1667, 0.8333, 0.3945], ["C", 0.0, 0.0, 0.3945], ["C", 0.1667, 0.3333, 0.3945], ["C", 0.3333, 0.6667, 0.3945], ["C", 0.3333, 0.1667, 0.3945], ["C", 0.5, 0.5, 0.3945], ["C", 0.6667, 0.8333, 0.3945], ["C", 0.5, 1.0, 0.3945], ["C", 0.6667, 0.3333, 0.3945], ["C", 0.8333, 0.6667, 0.3945], ["C", 0.8333, 0.1667, 0.3945], ["Si", 1.0, 0.5, 0.3556], ["Si", 0.1667, 0.8333, 0.3556], ["Si", 0.0, 0.0, 0.3556], ["Si", 0.1667, 0.3333, 0.3556], ["Si", 0.3333, 0.6667, 0.3556], ["Si", 0.3333, 0.1667, 0.3556], ["Si", 0.5, 0.5, 0.3556], ["Si", 0.6667, 0.8333, 0.3556], ["Si", 0.5, 1.0, 0.3556], ["Si", 0.6667, 0.3333, 0.3556], ["Si", 0.8333, 0.6667, 0.3556], ["Si", 0.8333, 0.1667, 0.3556], ["C", 0.1667, 0.6667, 0.3427], ["C", 0.3333, 0.0, 0.3427], ["C", 0.1667, 0.1667, 0.3427], ["C", 0.3333, 0.5, 0.3427], ["C", 0.5, 0.8333, 0.3427], ["C", 0.5, 0.3333, 0.3427], ["C", 0.6667, 0.6667, 0.3427], ["C", 0.8333, 0.0, 0.3427], ["C", 0.6667, 0.1667, 0.3427], ["C", 0.8333, 0.5, 0.3427], ["C", 0.0, 0.8333, 0.3427], ["C", 0.0, 0.3333, 0.3427], ["H", 0.1667, 0.6667, 0.3207], ["H", 0.3333, 0.0, 0.3207], ["H", 0.1667, 0.1667, 0.3207], ["H", 0.3333, 0.5, 0.3207], ["H", 0.5, 0.8333, 0.3207], ["H", 0.5, 0.3333, 0.3207], ["H", 0.6667, 0.6667, 0.3207], ["H", 0.8333, 0.0, 0.3207], ["H", 0.6667, 0.1667, 0.3207], ["H", 0.8333, 0.5, 0.3207], ["H", 0.0, 0.8333, 0.3207], ["H", 0.0, 0.3333, 0.3207], ["Si", 0.006, 0.5026, 0.9983], ["Si", 0.168, 0.8402, 0.9968], ["Si", 0.9936, 0.9973, 0.9987], ["Si", 0.1633, 0.3307, 0.0102], ["Si", 0.3325, 0.672, 0.9993], ["Si", 0.3337, 0.1691, 0.9998], ["Si", 0.5005, 0.4983, 0.9991], ["Si", 0.6644, 0.8304, 0.9986], ["Si", 0.4984, 0.9956, 0.0004], ["Si", 0.6691, 0.336, 0.999], ["Si", 0.84, 0.6677, 0.9979], ["Si", 0.83, 0.1633, 0.9996], ["C", 0.167, 0.6712, 0.012], ["C", 0.3336, 0.0021, 0.0125], ["C", 0.1645, 0.1636, 0.0133], ["C", 0.3321, 0.501, 0.0126], ["C", 0.4999, 0.8309, 0.0133], ["C", 0.501, 0.3341, 0.0128], ["C", 0.668, 0.6652, 0.0118], ["C", 0.8296, 0.9976, 0.0128], ["C", 0.6652, 0.1667, 0.0126], ["C", 0.8372, 0.4998, 0.012], ["C", 0.0017, 0.8358, 0.0121], ["C", 0.9971, 0.3327, 0.0135], ["Si", 0.1664, 0.6686, 0.0508], ["Si", 0.3333, 0.0, 0.0512], ["Si", 0.1662, 0.1645, 0.0526], ["Si", 0.3345, 0.5018, 0.0523], ["Si", 0.5001, 0.8332, 0.0516], ["Si", 0.5011, 0.3335, 0.0514], ["Si", 0.6677, 0.6666, 0.0508], ["Si", 0.8318, 0.9985, 0.0513], ["Si", 0.6659, 0.1665, 0.0513], ["Si", 0.8343, 0.5005, 0.0509], ["Si", 0.0, 0.8332, 0.0508], ["Si", 0.9982, 0.3335, 0.0526], ["C", 0.1667, 0.5, 0.0645], ["C", 0.3333, 0.8333, 0.0645], ["C", 0.1667, 1.0, 0.0645], ["C", 0.3333, 0.3333, 0.0645], ["C", 0.5, 0.6667, 0.0645], ["C", 0.5, 0.1667, 0.0645], ["C", 0.6667, 0.5, 0.0645], ["C", 0.8333, 0.8333, 0.0645], ["C", 0.6667, 1.0, 0.0645], ["C", 0.8333, 0.3333, 0.0645], ["C", 0.0, 0.6667, 0.0645], ["C", 0.0, 0.1667, 0.0645], ["Si", 0.1667, 0.5, 0.1033], ["Si", 0.3333, 0.8333, 0.1033], ["Si", 0.1667, 1.0, 0.1033], ["Si", 0.3333, 0.3333, 0.1033], ["Si", 0.5, 0.6667, 0.1033], ["Si", 0.5, 0.1667, 0.1033], ["Si", 0.6667, 0.5, 0.1033], ["Si", 0.8333, 0.8333, 0.1033], ["Si", 0.6667, 1.0, 0.1033], ["Si", 0.8333, 0.3333, 0.1033], ["Si", 0.0, 0.6667, 0.1033], ["Si", 0.0, 0.1667, 0.1033], ["C", 0.1667, 0.6667, 0.1163], ["C", 0.3333, 0.0, 0.1163], ["C", 0.1667, 0.1667, 0.1163], ["C", 0.3333, 0.5, 0.1163], ["C", 0.5, 0.8333, 0.1163], ["C", 0.5, 0.3333, 0.1163], ["C", 0.6667, 0.6667, 0.1163], ["C", 0.8333, 0.0, 0.1163], ["C", 0.6667, 0.1667, 0.1163], ["C", 0.8333, 0.5, 0.1163], ["C", 0.0, 0.8333, 0.1163], ["C", 0.0, 0.3333, 0.1163], ["Si", 0.1667, 0.6667, 0.155], ["Si", 0.3333, 0.0, 0.155], ["Si", 0.1667, 0.1667, 0.155], ["Si", 0.3333, 0.5, 0.155], ["Si", 0.5, 0.8333, 0.155], ["Si", 0.5, 0.3333, 0.155], ["Si", 0.6667, 0.6667, 0.155], ["Si", 0.8333, 0.0, 0.155], ["Si", 0.6667, 0.1667, 0.155], ["Si", 0.8333, 0.5, 0.155], ["Si", 0.0, 0.8333, 0.155], ["Si", 0.0, 0.3333, 0.155], ["C", 1.0, 0.5, 0.1678], ["C", 0.1667, 0.8333, 0.1678], ["C", 0.0, 0.0, 0.1678], ["C", 0.1667, 0.3333, 0.1678], ["C", 0.3333, 0.6667, 0.1678], ["C", 0.3333, 0.1667, 0.1678], ["C", 0.5, 0.5, 0.1678], ["C", 0.6667, 0.8333, 0.1678], ["C", 0.5, 1.0, 0.1678], ["C", 0.6667, 0.3333, 0.1678], ["C", 0.8333, 0.6667, 0.1678], ["C", 0.8333, 0.1667, 0.1678], ["Si", 1.0, 0.5, 0.2066], ["Si", 0.1667, 0.8333, 0.2066], ["Si", 0.0, 0.0, 0.2066], ["Si", 0.1667, 0.3333, 0.2066], ["Si", 0.3333, 0.6667, 0.2066], ["Si", 0.3333, 0.1667, 0.2066], ["Si", 0.5, 0.5, 0.2066], ["Si", 0.6667, 0.8333, 0.2066], ["Si", 0.5, 1.0, 0.2066], ["Si", 0.6667, 0.3333, 0.2066], ["Si", 0.8333, 0.6667, 0.2066], ["Si", 0.8333, 0.1667, 0.2066], ["C", 0.1667, 0.6667, 0.2196], ["C", 0.3333, 0.0, 0.2196], ["C", 0.1667, 0.1667, 0.2196], ["C", 0.3333, 0.5, 0.2196], ["C", 0.5, 0.8333, 0.2196], ["C", 0.5, 0.3333, 0.2196], ["C", 0.6667, 0.6667, 0.2196], ["C", 0.8333, 0.0, 0.2196], ["C", 0.6667, 0.1667, 0.2196], ["C", 0.8333, 0.5, 0.2196], ["C", 0.0, 0.8333, 0.2196], ["C", 0.0, 0.3333, 0.2196], ["H", 0.1667, 0.6667, 0.2415], ["H", 0.3333, 0.0, 0.2415], ["H", 0.1667, 0.1667, 0.2415], ["H", 0.3333, 0.5, 0.2415], ["H", 0.5, 0.8333, 0.2415], ["H", 0.5, 0.3333, 0.2415], ["H", 0.6667, 0.6667, 0.2415], ["H", 0.8333, 0.0, 0.2415], ["H", 0.6667, 0.1667, 0.2415], ["H", 0.8333, 0.5, 0.2415], ["H", 0.0, 0.8333, 0.2415], ["H", 0.0, 0.3333, 0.2415], ["O", 0.48, 0.1786, 0.6667], ["O", 0.3538, 0.0668, 0.8377], ["Sr", 0.6468, 0.2639, 0.7414], ["O", 0.837, 0.1729, 0.9671], ["Sr", 0.5511, 0.8935, 0.7563], ["O", 0.1553, 0.1909, 0.6546], ["Sr", 0.5394, 0.6151, 0.805], ["O", 0.1813, 0.8721, 0.6743], ["O", 0.7335, 0.4928, 0.711], ["O", 0.1837, 0.1134, 0.7744], ["O", 0.731, 0.8124, 0.7729], ["O", 0.0192, 0.5225, 0.8199], ["Sr", 0.7513, 0.689, 0.6205], ["O", 0.3334, 0.1748, 0.5953], ["O", 0.8518, 0.6653, 0.9652], ["Sr", 0.1523, 0.0598, 0.6947], ["O", 0.3391, 0.3963, 0.702], ["Dy", 0.1307, 0.407, 0.8091], ["O", 0.6643, 0.3683, 0.5953], ["Dy", 0.193, 0.9258, 0.7563], ["O", 0.559, 0.7146, 0.7219], ["Sr", 0.3659, 0.3614, 0.6239], ["Sr", 0.8468, 0.3346, 0.9338], ["O", 0.3612, 0.6912, 0.599], ["O", 0.3278, 0.5971, 0.9127], ["O", 0.641, 0.1301, 0.7835], ["O", 0.9118, 0.2415, 0.6578], ["O", 0.696, 0.524, 0.8281], ["O", 0.2941, 0.4903, 0.84], ["Dy", 0.7169, 0.6635, 0.7392], ["O", 0.8123, 0.1424, 0.5971], ["O", 0.1204, 0.8377, 0.7975], ["O", 0.3266, 0.1762, 0.9666], ["Sr", 0.8374, 0.0265, 0.9314], ["Sr", 0.943, 0.049, 0.7608], ["Dy", 0.971, 0.1177, 0.6247], ["O", 0.3801, 0.1391, 0.9068], ["O", 0.1489, 0.3174, 0.598], ["O", 0.3607, 0.8372, 0.8782], ["Sr", 0.3481, 0.3223, 0.7504], ["Sr", 0.7671, 0.0282, 0.6867], ["O", 0.6179, 0.0824, 0.9155], ["Sr", 0.2791, 0.7986, 0.8296], ["Sr", 0.4677, 0.6586, 0.6764], ["O", 0.3335, 0.6705, 0.9661], ["Dy", 0.5776, 0.8947, 0.6194], ["O", 0.076, 0.2263, 0.9165], ["O", 0.993, 0.9772, 0.5958], ["O", 0.6078, 0.4667, 0.7671], ["O", 0.9789, 0.4946, 0.8972], ["Sr", 0.4854, 0.7065, 0.8705], ["O", 0.9785, 0.8192, 0.7355], ["Dy", 0.5304, 0.3785, 0.6865], ["O", 0.0258, 0.4926, 0.9655], ["Sr", 0.1548, 0.0507, 0.9306], ["O", 0.7698, 0.9144, 0.6444], ["Sr", 0.8877, 0.6224, 0.7953], ["Sr", 0.2446, 0.4186, 0.9487], ["O", 0.6571, 0.8261, 0.965], ["O", 0.9631, 0.1642, 0.8106], ["Sr", 0.7619, 0.293, 0.6271], ["Sr", 0.8408, 0.4546, 0.857], ["Dy", 0.496, 0.1517, 0.9434], ["O", 0.291, 0.8113, 0.734], ["O", 0.6771, 0.1983, 0.847], ["Dy", 0.1065, 0.3242, 0.6828], ["O", 0.6663, 0.3369, 0.9653], ["O", 0.286, 0.4889, 0.7755], ["O", 0.9788, 0.4883, 0.5983], ["O", 0.1759, 0.8548, 0.9637], ["O", 0.5445, 0.8429, 0.8234], ["Sr", 0.2883, 0.587, 0.7314], ["O", 0.5739, 0.5321, 0.6553], ["Sr", 0.1364, 0.0463, 0.8207], ["Sr", 0.0261, 0.6658, 0.7001], ["O", 0.1573, 0.8183, 0.598], ["O", 0.4925, 0.9798, 0.9672], ["O", 0.6125, 0.0523, 0.7184], ["O", 0.9989, 0.1537, 0.7142], ["Sr", 0.1441, 0.4119, 0.8831], ["O", 0.5291, 0.5318, 0.5945], ["O", 0.9928, 0.0086, 0.9661], ["O", 0.6512, 0.8007, 0.9085], ["Sr", 0.5466, 0.2657, 0.8127], ["O", 0.1751, 0.5557, 0.6845], ["O", 0.6827, 0.8227, 0.5924], ["O", 0.4741, 0.8759, 0.6597], ["Dy", 0.4117, 0.9787, 0.6942], ["Sr", 0.1428, 0.6779, 0.9299], ["Sr", 0.6701, 0.6255, 0.9365], ["O", 0.3684, 0.1245, 0.7264], ["Dy", 0.4777, 0.067, 0.8765], ["O", 0.5008, 0.0177, 0.5972], ["Sr", 0.1655, 0.6415, 0.6283], ["Dy", 0.4949, 0.8201, 0.9342], ["O", 0.4822, 0.4899, 0.9663], ["Sr", 0.3056, 0.0124, 0.6292], ["Dy", 0.72, 0.0678, 0.8187]]}, "structure_after_r2scan": {"lattice_angstrom": [[9.228, 5.328, 0.0], [-9.228, 5.328, 0.0], [0.0, 0.0, 48.743]], "sites_fractional": [["Si", 0.9982, 0.4977, 0.5645], ["Si", 0.1666, 0.8292, 0.5645], ["Si", 0.9989, 0.9969, 0.5627], ["Si", 0.1612, 0.3293, 0.5644], ["Si", 0.3409, 0.6707, 0.5649], ["Si", 0.3309, 0.1674, 0.5625], ["Si", 0.5021, 0.5018, 0.562], ["Si", 0.6707, 0.8337, 0.5597], ["Si", 0.4988, 0.0061, 0.5629], ["Si", 0.661, 0.3376, 0.5631], ["Si", 0.8343, 0.6657, 0.5527], ["Si", 0.8278, 0.1618, 0.563], ["C", 0.1681, 0.6641, 0.5514], ["C", 0.3297, 0.9982, 0.5501], ["C", 0.1637, 0.1654, 0.5497], ["C", 0.3316, 0.4997, 0.5511], ["C", 0.5021, 0.8371, 0.5499], ["C", 0.4969, 0.3335, 0.5488], ["C", 0.6673, 0.6659, 0.5471], ["C", 0.8354, 0.0012, 0.5487], ["C", 0.6658, 0.1704, 0.5501], ["C", 0.8339, 0.4985, 0.5491], ["C", 0.0027, 0.8327, 0.5493], ["C", 0.996, 0.3312, 0.5508], ["Si", 0.1677, 0.6658, 0.5118], ["Si", 0.3328, 0.9993, 0.5112], ["Si", 0.166, 0.1671, 0.5112], ["Si", 0.3319, 0.4991, 0.5117], ["Si", 0.4997, 0.8344, 0.511], ["Si", 0.4987, 0.3326, 0.5107], ["Si", 0.666, 0.6661, 0.5089], ["Si", 0.8343, 0.0016, 0.5105], ["Si", 0.6661, 0.1672, 0.5112], ["Si", 0.8335, 0.4985, 0.5098], ["Si", 0.0018, 0.8343, 0.5098], ["Si", 0.9997, 0.3329, 0.5115], ["C", 0.1667, 0.5, 0.4978], ["C", 0.3333, 0.8333, 0.4978], ["C", 0.1667, 1.0, 0.4978], ["C", 0.3333, 0.3333, 0.4978], ["C", 0.5, 0.6667, 0.4978], ["C", 0.5, 0.1667, 0.4978], ["C", 0.6667, 0.5, 0.4978], ["C", 0.8333, 0.8333, 0.4978], ["C", 0.6667, 1.0, 0.4978], ["C", 0.8333, 0.3333, 0.4978], ["C", 0.0, 0.6667, 0.4978], ["C", 0.0, 0.1667, 0.4978], ["Si", 0.1667, 0.5, 0.4589], ["Si", 0.3333, 0.8333, 0.4589], ["Si", 0.1667, 1.0, 0.4589], ["Si", 0.3333, 0.3333, 0.4589], ["Si", 0.5, 0.6667, 0.4589], ["Si", 0.5, 0.1667, 0.4589], ["Si", 0.6667, 0.5, 0.4589], ["Si", 0.8333, 0.8333, 0.4589], ["Si", 0.6667, 1.0, 0.4589], ["Si", 0.8333, 0.3333, 0.4589], ["Si", 0.0, 0.6667, 0.4589], ["Si", 0.0, 0.1667, 0.4589], ["C", 0.1667, 0.6667, 0.446], ["C", 0.3333, 0.0, 0.446], ["C", 0.1667, 0.1667, 0.446], ["C", 0.3333, 0.5, 0.446], ["C", 0.5, 0.8333, 0.446], ["C", 0.5, 0.3333, 0.446], ["C", 0.6667, 0.6667, 0.446], ["C", 0.8333, 0.0, 0.446], ["C", 0.6667, 0.1667, 0.446], ["C", 0.8333, 0.5, 0.446], ["C", 0.0, 0.8333, 0.446], ["C", 0.0, 0.3333, 0.446], ["Si", 0.1667, 0.6667, 0.4072], ["Si", 0.3333, 0.0, 0.4072], ["Si", 0.1667, 0.1667, 0.4072], ["Si", 0.3333, 0.5, 0.4072], ["Si", 0.5, 0.8333, 0.4072], ["Si", 0.5, 0.3333, 0.4072], ["Si", 0.6667, 0.6667, 0.4072], ["Si", 0.8333, 0.0, 0.4072], ["Si", 0.6667, 0.1667, 0.4072], ["Si", 0.8333, 0.5, 0.4072], ["Si", 0.0, 0.8333, 0.4072], ["Si", 0.0, 0.3333, 0.4072], ["C", 1.0, 0.5, 0.3945], ["C", 0.1667, 0.8333, 0.3945], ["C", 0.0, 0.0, 0.3945], ["C", 0.1667, 0.3333, 0.3945], ["C", 0.3333, 0.6667, 0.3945], ["C", 0.3333, 0.1667, 0.3945], ["C", 0.5, 0.5, 0.3945], ["C", 0.6667, 0.8333, 0.3945], ["C", 0.5, 1.0, 0.3945], ["C", 0.6667, 0.3333, 0.3945], ["C", 0.8333, 0.6667, 0.3945], ["C", 0.8333, 0.1667, 0.3945], ["Si", 1.0, 0.5, 0.3556], ["Si", 0.1667, 0.8333, 0.3556], ["Si", 0.0, 0.0, 0.3556], ["Si", 0.1667, 0.3333, 0.3556], ["Si", 0.3333, 0.6667, 0.3556], ["Si", 0.3333, 0.1667, 0.3556], ["Si", 0.5, 0.5, 0.3556], ["Si", 0.6667, 0.8333, 0.3556], ["Si", 0.5, 1.0, 0.3556], ["Si", 0.6667, 0.3333, 0.3556], ["Si", 0.8333, 0.6667, 0.3556], ["Si", 0.8333, 0.1667, 0.3556], ["C", 0.1667, 0.6667, 0.3427], ["C", 0.3333, 0.0, 0.3427], ["C", 0.1667, 0.1667, 0.3427], ["C", 0.3333, 0.5, 0.3427], ["C", 0.5, 0.8333, 0.3427], ["C", 0.5, 0.3333, 0.3427], ["C", 0.6667, 0.6667, 0.3427], ["C", 0.8333, 0.0, 0.3427], ["C", 0.6667, 0.1667, 0.3427], ["C", 0.8333, 0.5, 0.3427], ["C", 0.0, 0.8333, 0.3427], ["C", 0.0, 0.3333, 0.3427], ["H", 0.1667, 0.6667, 0.3207], ["H", 0.3333, 0.0, 0.3207], ["H", 0.1667, 0.1667, 0.3207], ["H", 0.3333, 0.5, 0.3207], ["H", 0.5, 0.8333, 0.3207], ["H", 0.5, 0.3333, 0.3207], ["H", 0.6667, 0.6667, 0.3207], ["H", 0.8333, 0.0, 0.3207], ["H", 0.6667, 0.1667, 0.3207], ["H", 0.8333, 0.5, 0.3207], ["H", 0.0, 0.8333, 0.3207], ["H", 0.0, 0.3333, 0.3207], ["Si", 0.0062, 0.5016, 0.9988], ["Si", 0.1685, 0.8401, 0.9971], ["Si", 0.9946, 0.9977, 0.999], ["Si", 0.1639, 0.3305, 0.0101], ["Si", 0.3328, 0.6712, 0.9995], ["Si", 0.3347, 0.1693, 1.0], ["Si", 0.5013, 0.4983, 0.9994], ["Si", 0.666, 0.8307, 0.999], ["Si", 0.4989, 0.9947, 0.0006], ["Si", 0.6688, 0.3355, 0.9992], ["Si", 0.8412, 0.6674, 0.998], ["Si", 0.831, 0.1638, 0.9998], ["C", 0.1674, 0.671, 0.012], ["C", 0.3345, 0.002, 0.0124], ["C", 0.1654, 0.1639, 0.0132], ["C", 0.3327, 0.5008, 0.0126], ["C", 0.5006, 0.8305, 0.0133], ["C", 0.5015, 0.334, 0.0129], ["C", 0.6692, 0.6653, 0.0117], ["C", 0.8306, 0.9981, 0.0128], ["C", 0.6654, 0.1662, 0.0124], ["C", 0.8373, 0.4992, 0.0119], ["C", 0.002, 0.8357, 0.0121], ["C", 0.9978, 0.3322, 0.0136], ["Si", 0.1665, 0.6686, 0.0509], ["Si", 0.3335, 0.0001, 0.0511], ["Si", 0.1662, 0.1646, 0.0526], ["Si", 0.3343, 0.5014, 0.0524], ["Si", 0.5001, 0.8331, 0.0516], ["Si", 0.5012, 0.3334, 0.0514], ["Si", 0.668, 0.6665, 0.0508], ["Si", 0.8319, 0.9985, 0.0512], ["Si", 0.6659, 0.1662, 0.0512], ["Si", 0.8343, 0.5003, 0.0509], ["Si", 1.0, 0.8332, 0.0508], ["Si", 0.9983, 0.3332, 0.0527], ["C", 0.1667, 0.5, 0.0645], ["C", 0.3333, 0.8333, 0.0645], ["C", 0.1667, 1.0, 0.0645], ["C", 0.3333, 0.3333, 0.0645], ["C", 0.5, 0.6667, 0.0645], ["C", 0.5, 0.1667, 0.0645], ["C", 0.6667, 0.5, 0.0645], ["C", 0.8333, 0.8333, 0.0645], ["C", 0.6667, 1.0, 0.0645], ["C", 0.8333, 0.3333, 0.0645], ["C", 0.0, 0.6667, 0.0645], ["C", 0.0, 0.1667, 0.0645], ["Si", 0.1667, 0.5, 0.1033], ["Si", 0.3333, 0.8333, 0.1033], ["Si", 0.1667, 1.0, 0.1033], ["Si", 0.3333, 0.3333, 0.1033], ["Si", 0.5, 0.6667, 0.1033], ["Si", 0.5, 0.1667, 0.1033], ["Si", 0.6667, 0.5, 0.1033], ["Si", 0.8333, 0.8333, 0.1033], ["Si", 0.6667, 1.0, 0.1033], ["Si", 0.8333, 0.3333, 0.1033], ["Si", 0.0, 0.6667, 0.1033], ["Si", 0.0, 0.1667, 0.1033], ["C", 0.1667, 0.6667, 0.1163], ["C", 0.3333, 0.0, 0.1163], ["C", 0.1667, 0.1667, 0.1163], ["C", 0.3333, 0.5, 0.1163], ["C", 0.5, 0.8333, 0.1163], ["C", 0.5, 0.3333, 0.1163], ["C", 0.6667, 0.6667, 0.1163], ["C", 0.8333, 0.0, 0.1163], ["C", 0.6667, 0.1667, 0.1163], ["C", 0.8333, 0.5, 0.1163], ["C", 0.0, 0.8333, 0.1163], ["C", 0.0, 0.3333, 0.1163], ["Si", 0.1667, 0.6667, 0.155], ["Si", 0.3333, 0.0, 0.155], ["Si", 0.1667, 0.1667, 0.155], ["Si", 0.3333, 0.5, 0.155], ["Si", 0.5, 0.8333, 0.155], ["Si", 0.5, 0.3333, 0.155], ["Si", 0.6667, 0.6667, 0.155], ["Si", 0.8333, 0.0, 0.155], ["Si", 0.6667, 0.1667, 0.155], ["Si", 0.8333, 0.5, 0.155], ["Si", 0.0, 0.8333, 0.155], ["Si", 0.0, 0.3333, 0.155], ["C", 1.0, 0.5, 0.1678], ["C", 0.1667, 0.8333, 0.1678], ["C", 0.0, 0.0, 0.1678], ["C", 0.1667, 0.3333, 0.1678], ["C", 0.3333, 0.6667, 0.1678], ["C", 0.3333, 0.1667, 0.1678], ["C", 0.5, 0.5, 0.1678], ["C", 0.6667, 0.8333, 0.1678], ["C", 0.5, 1.0, 0.1678], ["C", 0.6667, 0.3333, 0.1678], ["C", 0.8333, 0.6667, 0.1678], ["C", 0.8333, 0.1667, 0.1678], ["Si", 1.0, 0.5, 0.2066], ["Si", 0.1667, 0.8333, 0.2066], ["Si", 0.0, 0.0, 0.2066], ["Si", 0.1667, 0.3333, 0.2066], ["Si", 0.3333, 0.6667, 0.2066], ["Si", 0.3333, 0.1667, 0.2066], ["Si", 0.5, 0.5, 0.2066], ["Si", 0.6667, 0.8333, 0.2066], ["Si", 0.5, 1.0, 0.2066], ["Si", 0.6667, 0.3333, 0.2066], ["Si", 0.8333, 0.6667, 0.2066], ["Si", 0.8333, 0.1667, 0.2066], ["C", 0.1667, 0.6667, 0.2196], ["C", 0.3333, 0.0, 0.2196], ["C", 0.1667, 0.1667, 0.2196], ["C", 0.3333, 0.5, 0.2196], ["C", 0.5, 0.8333, 0.2196], ["C", 0.5, 0.3333, 0.2196], ["C", 0.6667, 0.6667, 0.2196], ["C", 0.8333, 0.0, 0.2196], ["C", 0.6667, 0.1667, 0.2196], ["C", 0.8333, 0.5, 0.2196], ["C", 0.0, 0.8333, 0.2196], ["C", 0.0, 0.3333, 0.2196], ["H", 0.1667, 0.6667, 0.2415], ["H", 0.3333, 0.0, 0.2415], ["H", 0.1667, 0.1667, 0.2415], ["H", 0.3333, 0.5, 0.2415], ["H", 0.5, 0.8333, 0.2415], ["H", 0.5, 0.3333, 0.2415], ["H", 0.6667, 0.6667, 0.2415], ["H", 0.8333, 0.0, 0.2415], ["H", 0.6667, 0.1667, 0.2415], ["H", 0.8333, 0.5, 0.2415], ["H", 0.0, 0.8333, 0.2415], ["H", 0.0, 0.3333, 0.2415], ["O", 0.4546, 0.1699, 0.6701], ["O", 0.3733, 0.071, 0.8371], ["Sr", 0.6528, 0.2606, 0.7407], ["O", 0.8379, 0.1746, 0.967], ["Sr", 0.5634, 0.8959, 0.756], ["O", 0.1567, 0.1964, 0.6543], ["Sr", 0.5579, 0.6195, 0.8049], ["O", 0.183, 0.8704, 0.676], ["O", 0.743, 0.4919, 0.7108], ["O", 0.1923, 0.1103, 0.7753], ["O", 0.7365, 0.8118, 0.772], ["O", 0.0342, 0.5209, 0.8184], ["Sr", 0.7513, 0.686, 0.6187], ["O", 0.3308, 0.1718, 0.5955], ["O", 0.8559, 0.6655, 0.9651], ["Sr", 0.1839, 0.0795, 0.6934], ["O", 0.3485, 0.3935, 0.7029], ["Dy", 0.146, 0.4058, 0.809], ["O", 0.6645, 0.364, 0.5955], ["Dy", 0.2042, 0.9245, 0.757], ["O", 0.5792, 0.7219, 0.7194], ["Sr", 0.3651, 0.3599, 0.6233], ["Sr", 0.8465, 0.3378, 0.9345], ["O", 0.3648, 0.693, 0.5988], ["O", 0.339, 0.5955, 0.913], ["O", 0.662, 0.1336, 0.7832], ["O", 0.9092, 0.2348, 0.659], ["O", 0.7182, 0.5296, 0.8272], ["O", 0.3067, 0.4916, 0.84], ["Dy", 0.7278, 0.6626, 0.7391], ["O", 0.8122, 0.1396, 0.5971], ["O", 0.1382, 0.839, 0.7983], ["O", 0.3291, 0.1766, 0.9665], ["Sr", 0.843, 0.0302, 0.9318], ["Sr", 0.9529, 0.0479, 0.762], ["Dy", 0.9721, 0.1157, 0.6244], ["O", 0.3826, 0.132, 0.9064], ["O", 0.1464, 0.3149, 0.598], ["O", 0.3725, 0.8395, 0.8771], ["Sr", 0.3576, 0.3187, 0.7515], ["Sr", 0.7745, 0.0173, 0.6876], ["O", 0.6228, 0.0827, 0.9157], ["Sr", 0.2999, 0.8007, 0.8291], ["Sr", 0.4771, 0.662, 0.6742], ["O", 0.3346, 0.6691, 0.9661], ["Dy", 0.582, 0.8992, 0.6186], ["O", 0.0831, 0.223, 0.9157], ["O", 0.9913, 0.975, 0.5957], ["O", 0.617, 0.4681, 0.7666], ["O", 0.9873, 0.4963, 0.8976], ["Sr", 0.4953, 0.707, 0.8712], ["O", 0.983, 0.799, 0.7399], ["Dy", 0.5391, 0.3842, 0.6865], ["O", 0.0265, 0.4899, 0.9659], ["Sr", 0.1571, 0.0429, 0.9317], ["O", 0.7691, 0.9092, 0.6445], ["Sr", 0.9077, 0.6244, 0.7937], ["Sr", 0.2477, 0.4141, 0.9494], ["O", 0.6601, 0.8261, 0.9652], ["O", 0.977, 0.1639, 0.811], ["Sr", 0.7832, 0.306, 0.6258], ["Sr", 0.8603, 0.4575, 0.856], ["Dy", 0.4962, 0.1476, 0.9439], ["O", 0.3006, 0.8072, 0.7338], ["O", 0.6933, 0.2008, 0.847], ["Dy", 0.1043, 0.3199, 0.6831], ["O", 0.6647, 0.3355, 0.9652], ["O", 0.2995, 0.4911, 0.7752], ["O", 0.9831, 0.492, 0.5981], ["O", 0.1782, 0.8563, 0.9638], ["O", 0.5612, 0.8461, 0.8231], ["Sr", 0.31, 0.5871, 0.7304], ["O", 0.5786, 0.529, 0.6545], ["Sr", 0.152, 0.0453, 0.8218], ["Sr", 0.0402, 0.6665, 0.7023], ["O", 0.1582, 0.8187, 0.5979], ["O", 0.4926, 0.9763, 0.9671], ["O", 0.6206, 0.0517, 0.7177], ["O", 0.0086, 0.1514, 0.715], ["Sr", 0.1554, 0.414, 0.8838], ["O", 0.5284, 0.5294, 0.5942], ["O", 0.9952, 0.0105, 0.9662], ["O", 0.6614, 0.8032, 0.9084], ["Sr", 0.5657, 0.2689, 0.8129], ["O", 0.1851, 0.5537, 0.685], ["O", 0.6814, 0.821, 0.5922], ["O", 0.4715, 0.8758, 0.6589], ["Dy", 0.4147, 0.9727, 0.6946], ["Sr", 0.1479, 0.6744, 0.9323], ["Sr", 0.6722, 0.6244, 0.9374], ["O", 0.3781, 0.1179, 0.7293], ["Dy", 0.4898, 0.0682, 0.877], ["O", 0.5005, 0.017, 0.5967], ["Sr", 0.1721, 0.6454, 0.6274], ["Dy", 0.5018, 0.819, 0.9352], ["O", 0.4833, 0.4908, 0.9665], ["Sr", 0.313, 0.0112, 0.6286], ["Dy", 0.7362, 0.0707, 0.819]]}, "definitions": "The barrier for holes is the channel's valence edge less the insulator's, and that for electrons is the insulator's conduction edge less the channel's. By our own rule, the glass's valence edge passes over one filled level for every 20 anions, which in oxides usually puts it 0.2 to 0.7 eV under the highest, and with nitrogen can put it further. Its conduction edge passes over up to as many empty levels that are spread over fewer than ten atoms.", "run_times": ["r²SCAN and HSE06 on the channel's crystal in our DFT code (8 atoms): 8 s on 16 vCPUs (Intel Xeon).", "melt, quench and vibrations of the glass with PET-MAD, 6 runs (99 atoms): 1,023 to 1,718 s each on 4 vCPUs (AMD EPYC, Intel Xeon).", "r²SCAN relaxation of the glass in our DFT code, 6 runs (99 atoms): 193 to 732 s each on 16 vCPUs (Intel Xeon).", "levels of the glass in our DFT code, once with HSE06 and twice with dielectric-dependent PBE0, 6 runs (99 atoms): 386 to 774 s each on 16 vCPUs (Intel Xeon).", "melt and quench of the insulator on the channel with PET-MAD, 10 runs (266 atoms): 565 to 1,696 s each on 16 vCPUs (AMD EPYC, Intel Xeon).", "r²SCAN relaxation of the stack in our DFT code, 10 runs (362 atoms): 234 to 939 s each on 16 vCPUs (AMD EPYC, Intel Xeon)."]}